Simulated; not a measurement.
{"formula": "AuSbSe", "space_group": "C2/c", "property": "Mössbauer parameters", "of": {"nucleus": "121Sb"}, "method": {"name": "r²SCAN+rVV10", "program": "dft", "known_error": "In our tests its isomer shifts missed 16 measured ones by 0.5 mm/s on average, and its quadrupole couplings missed 83 measured ones of various elements, three of them Sb's, by 10% in the median."}, "notes": ["The parameters are for atoms at rest. Velocities are for the γ ray of 37.13 keV. The coupling is eQVzz, for the ground level's tabulated quadrupole moment Q of −543 mb (Stone, IAEA, INDC(NDS)-0833, 2021).", "The isomer shift is against InSb, from the density at the nucleus by a straight line that is fitted to the measured shifts of 16 sites. In our tests that line put InSb itself at +0.47 mm/s, and not at zero. How well it ranks similar crystals hasn't been tested.", "Spin–orbit coupling is left out, which can move the gradients at and beside Au and Sb. In our tests it moved some heavy elements' by next to nothing, and Bi's in Bi₂Se₃ by over half.", "The remaining notes are on the crystal's structure and ground state.", "Without spin–orbit coupling, a narrow gap in r²SCAN+rVV10 of a compound of Sb, Te, Hg or Tl can be too wide as well as too narrow."], "caution": "The crystal's structure or ground state is in some doubt; see the notes after the results.", "values": {"sites": {"Sb": {"isomer_shift_mm_per_s": -2.94, "quadrupole_coupling_mm_per_s": -7.95, "Vzz_1e21_V_per_m2": 18.1, "asymmetry": 0.66, "Vzz_axis": "at 21° to its shortest bond (to Se)"}}}, "structure": {"cell": {"a": 11.485, "b": 4.456, "c": 11.889, "beta": 104.67}, "sites": [["Au", "8f", 0.1322, 0.2176, 0.1316], ["Sb", "8f", 0.0358, 0.2174, 0.9016], ["Se", "8f", 0.2008, 0.1337, 0.3546]], "relaxed_in": "r²SCAN+rVV10", "starting_structure": "a guess, made by putting other elements into another crystal's structure, and relaxing or resizing it with learned potentials"}, "ground_state": {"method": "r²SCAN+rVV10", "program": "dft", "energy_above_hull_meV_per_atom": 1, "magnetic_order": "none"}, "notes_on_the_results": {"notes": ["By Löwdin's projections, Sb's valence shell holds 1.83 s and 3.06 p electrons, of which the p orbital along the axis of Vzz holds 0.85 electrons, and the two across it 1.10 each on average. These counts move charge from anions to cations, so they compare only between sites with like neighbours, and to about 0.03 electron. In our tests such counts followed large changes of a gradient, but not always those of about 10%. In a few test crystals an s electron was worth about −19 mm/s of shift, and a p electron +1.", "The remaining notes are on the crystal's structure and ground state.", "Learned potentials relaxed some other structures of this formula and put them higher, and DFT didn't calculate them, so one may still be lower."]}, "run_times": {"this_property": ["r²SCAN+rVV10 single point with electric field gradients (12 atoms, 150 k-points): 16 s on 16 vCPUs (AMD EPYC).", "r²SCAN+rVV10 single point (12 atoms, 150 k-points): 24 s on 16 vCPUs (AMD EPYC).", "Together these used 11 vCPU-minutes."]}}